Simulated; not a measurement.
{"formula": "C16H18FNO2", "space_group": "C2", "property": "Bader charges", "method": {"name": "r²SCAN+rVV10, with Bader's analysis of the density", "program": "our DFT code", "known_error": "In our tests on over 100 crystals, our DFT code's and VASP's mean charges of an element differed by 0.01 e in the median, and by about 0.3 e at most, in perchlorates, where our DFT code's match a calculation with all the electrons."}, "notes": ["Sites are numbered by element in the order of the structure's list, and are given only where an element's atoms differ by 0.05 e or more.", "A Bader charge is not an oxidation state: in a salt it's usually smaller, and in an alloy it also counts how the atoms share the space.", "Our own script averages the atoms' charges, and gives any maximum of the density on a bond between two like atoms of a non-metal or metalloid to those atoms.", "The remaining notes are on the crystal's structure and ground state.", "In a crystal of molecules, the gap in r²SCAN+rVV10 was typically 35 to 45% narrower than by G₀W₀ in our tests."], "caution": "The crystal's structure or ground state is in some doubt; see the notes after the results.", "values": {"mean_charges_e": {"C": 0.13, "H": 0.13, "O": -1.29, "N": -1.2, "F": -0.69}, "charges_of_unlike_sites_e": {"C1": -0.04, "C2": -0.04, "C3": -0.05, "C4": -0.04, "C5": -0.06, "C6": -0.03, "C7": -0.03, "C8": 0.34, "C9": 0.44, "C10": 0.0, "C11": -0.01, "C12": 0.0, "C13": -0.03, "C14": 1.73, "C15": -0.04, "C16": -0.02, "H1": 0.08, "H2": 0.05, "H3": 0.05, "H4": 0.04, "H5": 0.04, "H6": 0.07, "H7": 0.02, "H8": 0.04, "H9": 0.07, "H10": 0.07, "H11": 0.04, "H12": 0.03, "H13": 0.04, "H14": 0.52, "H15": 0.52, "H16": 0.07, "H17": 0.51, "H18": 0.11}, "mean_basin_volumes_Å3": {"C": 10.4, "H": 6.0, "O": 17.8, "N": 13.4, "F": 16.0}}, "structure": {"cell": {"a": 20.568, "b": 6.204, "c": 11.17, "beta": 93.62}, "sites": [["C", "4c", 0.0066, 0.0552, 0.2717], ["C", "4c", 0.0048, 0.9047, 0.8195], ["C", "4c", 0.0213, 0.6984, 0.1932], ["C", "4c", 0.045, 1, 0.3741], ["C", "4c", 0.0594, 0.6437, 0.296], ["C", "4c", 0.0722, 0.7948, 0.387], ["C", "4c", 0.1024, 0.5391, 0.5617], ["C", "4c", 0.1183, 0.743, 0.4941], ["C", "4c", 0.1239, 0.3947, 0.927], ["C", "4c", 0.1477, 0.5995, 0.9518], ["C", "4c", 0.1575, 0.2446, 0.8636], ["C", "4c", 0.1887, 0.065, 0.1871], ["C", "4c", 0.2082, 0.6538, 0.912], ["C", "4c", 0.1965, 0.2196, 0.2934], ["C", "4c", 0.2184, 0.3009, 0.8259], ["C", "4c", 0.2446, 0.5046, 0.8506], ["H", "4c", 0.0125, 0.5797, 0.1229], ["H", "4c", 0.0139, 0.216, 0.7377], ["H", "4c", 0.0333, 0.9493, 0.9006], ["H", "4c", 0.0547, 0.1179, 0.4446], ["H", "4c", 0.0525, 0.5458, 0.5892], ["H", "4c", 0.0808, 0.4844, 0.303], ["H", "4c", 0.1083, 0.3972, 0.5056], ["H", "4c", 0.1193, 0.8808, 0.5553], ["H", "4c", 0.1202, 0.7104, 0.0039], ["H", "4c", 0.1372, 0.0855, 0.8465], ["H", "4c", 0.1352, 0.5215, 0.642], ["H", "4c", 0.1624, -0.0792, 0.2126], ["H", "4c", 0.1609, 0.1457, 0.1138], ["H", "4c", 0.1883, 0.6013, 0.3872], ["H", "4c", 0.1981, 0.8745, 0.415], ["H", "4c", 0.2284, 0.8124, 0.9313], ["H", "4c", 0.2209, 0.6928, 0.5199], ["H", "4c", 0.2466, 0.1807, 0.7815], ["O", "4c", 0.2087, 0.1362, 0.3963], ["O", "4c", 0.1929, 0.4173, 0.2733], ["N", "4c", 0.1856, 0.7246, 0.4512], ["F", "4c", 0.0658, 0.3369, 0.9686]], "relaxed_in": "r²SCAN+rVV10", "starting_structure": "a measured one from the Crystallography Open Database"}, "ground_state": {"method": "r²SCAN+rVV10", "program": "our DFT code", "energy_above_hull_meV_per_atom": 165, "magnetic_order": "none"}, "notes_on_the_results": {"notes": ["The basins leave out 4% of the cell, where the density is under 0.001 electrons per bohr³.", "The remaining notes are on the crystal's structure and ground state.", "The crystal's relaxation moved far from the starting structure.", "Its volume ends 10% smaller and its cell's c ends 10% shorter than in the measured structure from which it began. The calculation leaves out thermal and zero-point expansion."]}, "run_times": {"this_property": ["Our DFT code, r²SCAN+rVV10 single point with Bader charges (76 atoms, 60 k-points): 72 s on 16 vCPUs (Intel Xeon)."]}}